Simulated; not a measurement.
{"series": "Co in place of Cu at the interfaces of CuAl2 (θ phase)", "what_changes": "the other material or the faces that meet", "about": "These values are gathered from the members' own records, and the series may have further members that aren't given here. A pair of members is compared in the methods that have both. The methods disagree on it if two put it in opposite orders, each by more than any stated margin, and it's otherwise too close to tell if one is within that margin. Signs are counted likewise. A percentage is null where the mean size is within the margin. Agreement between methods doesn't show that they're right.", "quantities": [{"quantity": "segregation energy, in eV: the guest's lowest form at the interface less its lowest in the bulk, so negative where it's bound", "methods_and_checks": [{"for": ["coincidence interface of Al-terminated θ-CuAl2(001) with two sheets of graphene"], "about": "r²SCAN+rVV10 relaxations, from a learned potential's search, with the other methods as single points on those structures, scaled to their own lattices. They're at 0 K, with one guest in a small periodic cell. A guest is kept to its named sort of site, in the bulk too, though it may prefer another. In our tests on 6 cases at interfaces, twice the area moved the lowest segregation energy by 0.04 eV on average (8% of the mean size, and at most 0.11 eV), and the change in the work of separation by 0.07 eV on average (8% of the mean size, and at most 0.18 eV). Harder searches on other potentials found a form over 0.05 eV lower, in the bulk or at the interface, in none of 20 random cases, and on the faces in 4 of 20. None of those tests had a compound wire or SiO2. Too few measurements could be compared to pass or fail our segregation energies at interfaces. Against the only one, a loosely measured enthalpy at Al's interface with Al₂O₃, r²SCAN bound the guest too weakly, by 57% of the measured size."}, {"for": ["coincidence interface of Al-terminated θ-CuAl2(001) with TiN(001)", "coincidence interface of Al-terminated θ-CuAl2(001) with Ti(0001)", "coincidence interface of Al-terminated θ-CuAl2(001) with Ta-terminated WC-type TaN(0001)", "coincidence interface of Al-terminated θ-CuAl2(001) with N-terminated WC-type TaN(0001)", "coincidence interface of Al-terminated θ-CuAl2(001) with O-terminated α-quartz SiO2(0001)"], "about": "r²SCAN relaxations, from a learned potential's search, with the other methods as single points on those structures, scaled to their own lattices. They're at 0 K, with one guest in a small periodic cell. A guest is kept to its named sort of site, in the bulk too, though it may prefer another. In our tests on 6 cases at interfaces, twice the area moved the lowest segregation energy by 0.04 eV on average (8% of the mean size, and at most 0.11 eV), and the change in the work of separation by 0.07 eV on average (8% of the mean size, and at most 0.18 eV). Harder searches on other potentials found a form over 0.05 eV lower, in the bulk or at the interface, in none of 20 random cases, and on the faces in 4 of 20. None of those tests had a compound wire or SiO2. Too few measurements could be compared to pass or fail our segregation energies at interfaces. Against the only one, a loosely measured enthalpy at Al's interface with Al₂O₃, r²SCAN bound the guest too weakly, by 57% of the measured size."}], "members": [{"member": "coincidence interface of Al-terminated θ-CuAl2(001) with two sheets of graphene", "note": "In RPBE+D4, at the interface, the program questioned a state or an energy (dispersion_reference_change).", "r²SCAN+rVV10": -0.09, "rev-vdW-DF2": -0.1, "RPBE+D4": -0.12}, {"member": "coincidence interface of Al-terminated θ-CuAl2(001) with TiN(001)", "r²SCAN": -0.44, "PBEsol": -0.38, "RPBE": -0.36}, {"member": "coincidence interface of Al-terminated θ-CuAl2(001) with Ti(0001)", "note": "In r²SCAN, at the interface, the cell without the guest is magnetic, which may be an artefact.", "r²SCAN": -0.09, "PBEsol": -0.01, "RPBE": -0.01}, {"member": "coincidence interface of Al-terminated θ-CuAl2(001) with Ta-terminated WC-type TaN(0001)", "note": "Unlike atoms of the wire have changed places beside the clean interface, so some may lie on the other element's sites. Sites here are named by their atoms in the clean cell. So a guest or vacancy in such an atom's place is really on the other sublattice, and its binding includes that antisite's removal, while the other element in its place restores the crystal's order.", "r²SCAN": -0.39, "PBEsol": -0.34, "RPBE": -0.36}, {"member": "coincidence interface of Al-terminated θ-CuAl2(001) with N-terminated WC-type TaN(0001)", "note": "The clean interface already has Cu on or near sites of the crystal's Al (2.6 to 3.2 Å from the plane) and Al on a site of the crystal's Cu (3.6 Å from the plane). Sites here are named by their atoms in the clean cell. So a guest or vacancy in such an atom's place is really on the other sublattice, and its binding includes that antisite's removal, while the other element in its place restores the crystal's order.", "r²SCAN": 0.22, "PBEsol": 0.21, "RPBE": 0.19}, {"member": "coincidence interface of Al-terminated θ-CuAl2(001) with O-terminated α-quartz SiO2(0001)", "r²SCAN": -0.44, "PBEsol": -0.41, "RPBE": -0.43}], "agreement": {"margin": 0.05, "PBEsol against r²SCAN": {"on_each_member's_sign": {"agree": 4, "disagree": 0, "too_close_to_tell": 1}, "on_each_pair's_order": {"agree": 7, "disagree": 0, "too_close_to_tell": 3}, "mean_difference": 0.042, "mean_absolute_difference_as_percent_of_the_mean_size": 14.6, "mean_absolute_difference_in_changes_between_members_as_percent_of_their_mean_size": 12.6}, "RPBE against r²SCAN": {"on_each_member's_sign": {"agree": 4, "disagree": 0, "too_close_to_tell": 1}, "on_each_pair's_order": {"agree": 7, "disagree": 0, "too_close_to_tell": 3}, "mean_difference": 0.034, "mean_absolute_difference_as_percent_of_the_mean_size": 14.6, "mean_absolute_difference_in_changes_between_members_as_percent_of_their_mean_size": 17.4}}}, {"quantity": "change in the ideal work of separation, in eV for each guest, when the interface is parted into two free faces, with the guest on the face of the wire", "methods_and_checks": [{"for": ["coincidence interface of Al-terminated θ-CuAl2(001) with two sheets of graphene"], "about": "r²SCAN+rVV10 relaxations, from a learned potential's search, with the other methods as single points on those structures, scaled to their own lattices. They're at 0 K, with one guest in a small periodic cell. A guest is kept to its named sort of site, in the bulk too, though it may prefer another. In our tests on 6 cases at interfaces, twice the area moved the lowest segregation energy by 0.04 eV on average (8% of the mean size, and at most 0.11 eV), and the change in the work of separation by 0.07 eV on average (8% of the mean size, and at most 0.18 eV). Harder searches on other potentials found a form over 0.05 eV lower, in the bulk or at the interface, in none of 20 random cases, and on the faces in 4 of 20. None of those tests had a compound wire or SiO2. This sort missed its lab check, of the sign of a guest's effect on adhesion. With the guest in the lowest form that counted on either face, r²SCAN (in some cases r²SCAN+rVV10) had the right sign in 12 of 13 cases where it lowers a measured adhesion, and in 6 of 11 where it raises one (3 of 11 before we found values on oxides' faces unsound, and stopped counting them). With the guest kept on the wire's face those were 9 of 13 and 9 of 11. Most of the measurements are loose, and a bare face can be far more reactive than a real one."}, {"for": ["coincidence interface of Al-terminated θ-CuAl2(001) with TiN(001)", "coincidence interface of Al-terminated θ-CuAl2(001) with Ti(0001)", "coincidence interface of Al-terminated θ-CuAl2(001) with Ta-terminated WC-type TaN(0001)", "coincidence interface of Al-terminated θ-CuAl2(001) with N-terminated WC-type TaN(0001)", "coincidence interface of Al-terminated θ-CuAl2(001) with O-terminated α-quartz SiO2(0001)"], "about": "r²SCAN relaxations, from a learned potential's search, with the other methods as single points on those structures, scaled to their own lattices. They're at 0 K, with one guest in a small periodic cell. A guest is kept to its named sort of site, in the bulk too, though it may prefer another. In our tests on 6 cases at interfaces, twice the area moved the lowest segregation energy by 0.04 eV on average (8% of the mean size, and at most 0.11 eV), and the change in the work of separation by 0.07 eV on average (8% of the mean size, and at most 0.18 eV). Harder searches on other potentials found a form over 0.05 eV lower, in the bulk or at the interface, in none of 20 random cases, and on the faces in 4 of 20. None of those tests had a compound wire or SiO2. This sort missed its lab check, of the sign of a guest's effect on adhesion. With the guest in the lowest form that counted on either face, r²SCAN (in some cases r²SCAN+rVV10) had the right sign in 12 of 13 cases where it lowers a measured adhesion, and in 6 of 11 where it raises one (3 of 11 before we found values on oxides' faces unsound, and stopped counting them). With the guest kept on the wire's face those were 9 of 13 and 9 of 11. Most of the measurements are loose, and a bare face can be far more reactive than a real one."}], "members": [{"member": "coincidence interface of Al-terminated θ-CuAl2(001) with two sheets of graphene", "note": "In RPBE+D4, at the interface, the program questioned a state or an energy (dispersion_reference_change). In RPBE+D4, on the faces, the program questioned a state or an energy (dispersion_reference_change).", "r²SCAN+rVV10": -0.04, "rev-vdW-DF2": -0.03, "RPBE+D4": -0.04}, {"member": "coincidence interface of Al-terminated θ-CuAl2(001) with TiN(001)", "r²SCAN": 0.28, "PBEsol": 0.24, "RPBE": 0.2}, {"member": "coincidence interface of Al-terminated θ-CuAl2(001) with Ti(0001)", "r²SCAN": -0.1, "PBEsol": -0.17, "RPBE": -0.18}, {"member": "coincidence interface of Al-terminated θ-CuAl2(001) with Ta-terminated WC-type TaN(0001)", "note": "In r²SCAN, on the faces, the cell without the guest is magnetic, which may be an artefact. The clean CuAl2 parts more easily within itself, so this isn't where the joint would break, and its own atoms may also gain by staying on the other face. So its faces are metastable, and the value of a guest that disturbs them is unsure by up to about 1.5 eV. Unlike atoms of the wire have changed places beside the clean interface, so some may lie on the other element's sites. Sites here are named by their atoms in the clean cell. So a guest or vacancy in such an atom's place is really on the other sublattice, and its binding includes that antisite's removal, while the other element in its place restores the crystal's order.", "r²SCAN": 0.16, "PBEsol": 0.16, "RPBE": 0.2}, {"member": "coincidence interface of Al-terminated θ-CuAl2(001) with N-terminated WC-type TaN(0001)", "note": "Relaxed again without the guest, the host of the form on the CuAl2 ends in another form, 0.37 eV below the clean parted cell in r²SCAN. The guest's energies there count from that host. If it takes that form only once the guest has gone, they're too high by as much. The clean CuAl2 parts more easily within itself, so this isn't where the joint would break, and its own atoms may also gain by staying on the other face. So its faces are metastable, and the value of a guest that disturbs them is unsure by up to about 1.4 eV. The clean interface already has Cu on or near sites of the crystal's Al (2.6 to 3.2 Å from the plane) and Al on a site of the crystal's Cu (3.6 Å from the plane). Sites here are named by their atoms in the clean cell. So a guest or vacancy in such an atom's place is really on the other sublattice, and its binding includes that antisite's removal, while the other element in its place restores the crystal's order.", "r²SCAN": -0.31, "PBEsol": -0.26, "RPBE": -0.21}, {"member": "coincidence interface of Al-terminated θ-CuAl2(001) with O-terminated α-quartz SiO2(0001)", "r²SCAN": 0.26, "PBEsol": 0.22, "RPBE": 0.23}], "agreement": {"margin": 0.05, "PBEsol against r²SCAN": {"on_each_member's_sign": {"agree": 5, "disagree": 0}, "on_each_pair's_order": {"agree": 9, "disagree": 0, "too_close_to_tell": 1}, "mean_difference": -0.02, "mean_absolute_difference_as_percent_of_the_mean_size": 18.0, "mean_absolute_difference_in_changes_between_members_as_percent_of_their_mean_size": 18.2}, "RPBE against r²SCAN": {"on_each_member's_sign": {"agree": 5, "disagree": 0}, "on_each_pair's_order": {"agree": 6, "disagree": 0, "too_close_to_tell": 4}, "mean_difference": -0.01, "mean_absolute_difference_as_percent_of_the_mean_size": 29.7, "mean_absolute_difference_in_changes_between_members_as_percent_of_their_mean_size": 31.2}}}, {"quantity": "change in the ideal work of separation, in eV for each guest, when the interface is parted into two free faces, with the guest on the face of the other material", "methods_and_checks": ["r²SCAN relaxations, from a learned potential's search, with the other methods as single points on those structures, scaled to their own lattices. They're at 0 K, with one guest in a small periodic cell. A guest is kept to its named sort of site, in the bulk too, though it may prefer another. In our tests on 6 cases at interfaces, twice the area moved the lowest segregation energy by 0.04 eV on average (8% of the mean size, and at most 0.11 eV), and the change in the work of separation by 0.07 eV on average (8% of the mean size, and at most 0.18 eV). Harder searches on other potentials found a form over 0.05 eV lower, in the bulk or at the interface, in none of 20 random cases, and on the faces in 4 of 20. None of those tests had a compound wire or SiO2. This sort missed its lab check, of the sign of a guest's effect on adhesion. With the guest in the lowest form that counted on either face, r²SCAN (in some cases r²SCAN+rVV10) had the right sign in 12 of 13 cases where it lowers a measured adhesion, and in 6 of 11 where it raises one (3 of 11 before we found values on oxides' faces unsound, and stopped counting them). With the guest kept on the wire's face those were 9 of 13 and 9 of 11. Most of the measurements are loose, and a bare face can be far more reactive than a real one."], "members": [{"member": "coincidence interface of Al-terminated θ-CuAl2(001) with TiN(001)", "r²SCAN": 4.7, "PBEsol": 5.26, "RPBE": 4.61}, {"member": "coincidence interface of Al-terminated θ-CuAl2(001) with Ti(0001)", "r²SCAN": 1.89, "PBEsol": 2.08, "RPBE": 1.67}], "agreement": {"margin": 0.05, "PBEsol against r²SCAN": {"on_each_member's_sign": {"agree": 2, "disagree": 0}, "on_each_pair's_order": {"agree": 1, "disagree": 0}, "mean_difference": 0.375, "mean_absolute_difference_as_percent_of_the_mean_size": 11.4, "mean_absolute_difference_in_changes_between_members_as_percent_of_their_mean_size": 13.2}, "RPBE against r²SCAN": {"on_each_member's_sign": {"agree": 2, "disagree": 0}, "on_each_pair's_order": {"agree": 1, "disagree": 0}, "mean_difference": -0.155, "mean_absolute_difference_as_percent_of_the_mean_size": 4.7, "mean_absolute_difference_in_changes_between_members_as_percent_of_their_mean_size": 4.6}}}]}